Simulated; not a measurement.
{"formula": "Ta2N3", "space_group": "Pnma", "property": "dilute substitutional solute", "of": {"solute": "Cu"}, "method": {"name": "r²SCAN supercell, relaxed in a fixed cell and corrected for its strain", "program": "dft", "known_error": "In pure non-magnetic metals, plain r²SCAN missed 22 measured heats of solution by 0.13 eV on average and up to 0.5, 32 changes of volume by 0.6 Å³ and up to 3.8, with transition metals' the worst, and 18 bindings with a vacancy by 0.07 eV and up to 0.2, and all three heats at saturation were 0.3 to 0.7 eV too high; no compound was checked."}, "notes": ["One atom of Cu took the place of one of N or Ta in a supercell of 80 atoms that repeats every 10.1 Å, and the atoms were relaxed in the fixed cell. Each of five unlike sites was calculated.", "An element's sites are numbered in the order in which the structure lists them.", "The values leave out spin–orbit coupling."], "structure": {"cell": {"a": 8.19, "b": 2.981, "c": 8.148}, "sites": [["Ta", "4c", 0.021, 0.25, 0.1869], ["Ta", "4c", 0.1938, 0.25, 0.5051], ["N", "4c", 0.121, 0.25, 0.9515], ["N", "4c", 0.2802, 0.25, 0.1998], ["N", "4c", 0.4535, 0.25, 0.8747]], "relaxed_in": "r²SCAN", "starting_structure": "a calculated one from the Materials Cloud three-dimensional crystals database, as copied in the data set Massive Atomic Diversity"}, "values": {"heat_of_solution_from_its_element_eV": null, "heat_of_solution_at_saturation_eV": null, "change_of_volume_Å3_per_solute_atom": null}, "ground_state": {"method": "r²SCAN", "program": "dft", "energy_above_hull_meV_per_atom": 55, "magnetic_order": "none"}, "notes_on_the_results": {"notes": ["With the Cu on N2, a check fails. The crystal itself has a lower form, into which the defect lets it relax. With the atom put back, the supercell of 80 atoms relaxes to 3 meV per atom under the crystal, or 0.21 eV in all. There Ta has moved furthest, by 0.06 Å, and to within 0.1 Å the space group is P2_1/c. In a metal, so small a gain may come from the sampling of k-points. So the numbers below are only as calculated, and none counts as a value.", "Its heat of solution on N2 is 2.69 eV, counted from fcc Cu (space group Fm-3m). By these energies the host lies above a mixture of other phases, and so can't grow in equilibrium. The conditions that those would set stand in for its growth, with a chemical potential, counted from the element at 0 K, of −1.02 eV for N. Those conditions are richer in its gas than 1 bar at 1000 K, so that limit isn't kept here. The heat would be 2.92 eV on N1, 3.39 eV on Ta1, 3.40 eV on Ta2 and 5.09 eV on N3. None of the compounds of Cu that were calculated would form first in that growth, so the heat at saturation is the same. The higher the heat at saturation, the less dissolves. The host lies 55 meV per atom above its competing phases of other formulas, and is taken as level with them for the chemical potentials, which is a convention: setting them by the host and some of those phases could move a heat by many times that much.", "With the Cu on N2, relaxing moves the nearest atoms: 4 Ta by 0.10 to 0.24 Å outwards; 1 N by 0.07 Å inwards. The Cu ends 1.13 Å off the site, and as nearest neighbours has 3 N at 1.94 to 2.05 Å. By the cell's stress and the host's bulk modulus, each atom of Cu would swell the crystal by 7.3 Å³, or 73% of a mean atom's volume. For the fixed cell's strain, 0.05 eV has been taken off its energy there. For a large misfit, larger cells changed the heats by up to 0.2 eV in our three tests, and may change them by more. The solute is set against the supercell relaxed without it, which lies 0.21 eV under the undistorted crystal. The Cu itself has next to no moment. The cell has a net moment of 1.08 μB. The heat is that of this magnetic state, though a real metal may screen such moments, and the functional may overstate them.", "On N1 the Cu would change the volume by +7.1 Å³, ends 1.08 Å off the site, and has 3 N at 1.95 to 2.04 Å. On Ta1 it would change the volume by +0.3 Å³, and has 7 N at 2.02 to 2.51 Å. On Ta2 it would change the volume by +1.7 Å³, ends 0.73 Å off the site, and has 3 N at 1.93 to 2.07 Å. On N3 it would change the volume by +8.8 Å³, and has 5 Ta at 2.30 to 2.48 Å and 4 N at 2.38 Å.", "No site between the atoms was calculated. Each cell was relaxed again after the Cu had been pushed 0.3 Å off its place, so that no symmetry could hold it. That lowered the cell's energy by 0.54 eV for the lone Cu on N2, and the results above are for that form. That relaxation also gained 0.02 eV for the lone Cu on N3, but a later run or check failed there, so the results above leave that out. A lower form may still have been missed. Zero-point motion and the entropy of vibrations are left out."]}, "run_times": {"this_property": ["Choice of a supercell: 3 s on 16 vCPUs (AMD EPYC).", "r²SCAN single point (20 atoms, 768 k-points): 20 s on 16 vCPUs (AMD EPYC).", "r²SCAN single point, 5 runs: from 88 s (20 atoms, 768 k-points) to 7.7 min (80 atoms, 3×3×3 k-mesh, spin-polarised) on 4 vCPUs, summing to 19 min.", "r²SCAN single point, 14 runs (80 atoms): from 56 s (3×3×3 k-mesh, spin-polarised) to 13 min (192 k-points, spin-polarised) on 16 vCPUs, summing to 67 min.", "r²SCAN single point, 4 runs (80 atoms): from 6 s (3×3×3 k-mesh, spin-polarised) to 11 s (192 k-points) on one H100 GPU, summing to 34 s.", "r²SCAN relaxation in a fixed cell, 15 runs (80 atoms, 3×3×3 k-mesh): from 48 s (7 steps) to 10 min (spin-polarised, 9 steps) on 16 vCPUs, summing to 44 min.", "r²SCAN relaxation in a fixed cell, 3 runs (80 atoms, 3×3×3 k-mesh): from 7 s (8 steps) to 8 s (11 steps) on one H100 GPU, summing to 23 s.", "Together these used 31 vCPU-hours and 57 s of an H100.", "Its runs, timed or not, include those on the perfect crystal, but not any shared ones behind its elements' energies and its competing phases."]}}